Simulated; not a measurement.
{"formula": "LaZnPO", "space_group": "R-3m", "property": "effective masses", "method": {"name": "r²SCAN without spin–orbit coupling or phonons, as the bare bands' conductivity masses, averaged over each edge's carriers at 300 K", "program": "The DFT code and BoltzTraP2 26.3.1", "known_error": "In our tests against HSE06 with spin–orbit coupling, r²SCAN's mean masses were 8% off for the electrons of 12 semiconductors and 13% off for the holes of nine, which were mostly too light."}, "notes": ["A carrier's mass is the harmonic mean over directions.", "The distance to the next band is the least at one k-point, among the states within 0.1 eV of the edge.", "Coordinates of k are in the reciprocal axes of the conventional cell.", "The remaining notes are on the crystal's structure and ground state.", "The gap in r²SCAN is typically 20 to 30% too narrow, by our tests."], "structure": {"cell": {"a": 4.029, "c": 31.559}, "sites": [["La", "6c", 0, 0, 0.1179], ["Zn", "6c", 0, 0, 0.3042], ["P", "6c", 0, 0, 0.3842], ["O", "6c", 0, 0, 0.1948]], "relaxed_in": "r²SCAN", "starting_structure": "a calculated one from the Alexandria database"}, "values": {"electron_mass_mₑ": 0.33, "electron_masses_by_direction_mₑ": {"in the ab plane": 0.23, "along c": 3.5}, "electron_density_of_states_mass_mₑ": 0.5, "effective_density_of_conduction_states_at_300_K_per_cm3": 8.9e+18, "conduction_bottom_at": "zone-boundary point k = (0, 0, 1.5)", "distance_to_the_next_conduction_band_eV": 0.15, "hole_mass_mₑ": 0.63, "hole_masses_by_direction_mₑ": {"in the ab plane": 0.43, "along c": 6.4}, "hole_density_of_states_mass_mₑ": 1.6, "effective_density_of_valence_states_at_300_K_per_cm3": 5.1e+19, "valence_top_at": "zone-boundary point k = (0, 0, 1.5)", "distance_to_the_next_valence_band_eV": 0.0}, "ground_state": {"method": "r²SCAN", "program": "dft", "energy_above_hull_meV_per_atom": 0, "magnetic_order": "none"}, "notes_on_the_results": {"notes": ["Two bands meet at the valence top, to within 5 meV."]}, "run_times": {"this_property": ["r²SCAN single point with band energies, 4 runs (8 atoms, 100 k-points): from 5 s (bands at 1 k-point) to 21 s (bands at 187 k-points) on 4 vCPUs, summing to 50 s.", "r²SCAN single point with band energies, 3 runs (8 atoms, 100 k-points): from 6 s (bands at 320 k-points) to 9 s (bands at 204 k-points) on 16 vCPUs (AMD EPYC), summing to 22 s.", "BoltzTraP2, band interpolation and Boltzmann transport (8 atoms, 4 bands, 570 irreducible k-points): 27 s on 4 vCPUs (AMD EPYC).", "Together these used 11 vCPU-minutes."]}}